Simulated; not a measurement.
{"formula": "YSbS", "space_group": "I4/mmm", "property": "Bader charges", "method": {"name": "r²SCAN, with Bader's analysis of the density", "program": "our DFT code", "known_error": "In our tests on over 100 crystals, our DFT code's and VASP's mean charges of an element differed by 0.01 e in the median, and by about 0.3 e at most, in perchlorates, where our DFT code's match a calculation with all the electrons."}, "notes": ["A Bader charge is not an oxidation state: in a salt it's usually smaller, and in an alloy it also counts how the atoms share the space.", "Our own script averages the atoms' charges, and gives any maximum of the density on a bond between two like atoms of a non-metal or metalloid to those atoms.", "Electrons between the atoms, as in an electride, count as an atom's unless the density has a maximum there.", "The values leave out spin–orbit coupling."], "caution": "The crystal's structure or ground state is in some doubt; see the notes after the results.", "values": {"mean_charges_e": {"Y": 1.94, "Sb": -0.52, "S": -1.42}, "mean_basin_volumes_Å3": {"Y": 15.5, "Sb": 28.3, "S": 28.1}}, "structure": {"cell": {"a": 4.066, "c": 17.399}, "sites": [["Y", "4e", 0, 0, 0.1548], ["Sb", "4c", 0, 0.5, 0], ["S", "4e", 0, 0, 0.3124]], "relaxed_in": "r²SCAN", "starting_structure": "a calculated one from the Alexandria database"}, "ground_state": {"method": "r²SCAN", "program": "our DFT code", "energy_above_hull_meV_per_atom": 60, "magnetic_order": "none"}, "notes_on_the_results": {"notes": ["The remaining notes are on the crystal's structure and ground state.", "Another structure of this formula, one built by analogy with a form of YPS, in space group P4/nmm, lies 13 meV per atom below the crystal."]}, "run_times": {"this_property": ["Our DFT code, r²SCAN single point with Bader charges (6 atoms, 576 k-points): 10 s on 4 vCPUs (AMD EPYC)."]}}